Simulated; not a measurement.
{"formula": "K3YTe2O9", "space_group": "P6_3/mmc", "property": "electric field gradients and quadrupole couplings", "method": {"name": "r²SCAN", "program": "dft", "known_error": "In our tests on 74 crystals, 83 quadrupole couplings of various elements lay typically 10% from the measured ones, and within 25% four times in five, though small ones can be far off."}, "notes": ["The gradients are for atoms at rest. Vzz is the tensor's principal value of largest size. A coupling is the size of eQVzz/h, for the isotope's tabulated quadrupole moment Q (Stone, IAEA, INDC(NDS)-0833, 2021). A site's number counts its element's sites in the structure's order.", "Spin–orbit coupling is left out, which can move the gradients at and beside Te. In our tests it moved some heavy elements' by next to nothing, and Bi's in Bi₂Se₃ by over half.", "The remaining notes are on the crystal's structure and ground state.", "The gap in r²SCAN is typically 20 to 30% too narrow, by our tests."], "structure": {"cell": {"a": 5.953, "c": 14.536}, "sites": [["K", "2b", 0, 0, 0.25], ["K", "4f", "1/3", "2/3", 0.1058], ["Y", "2a", 0, 0, 0], ["Te", "4f", "1/3", "2/3", 0.6527], ["O", "6h", 0.5263, 0.0526, 0.25], ["O", "12k", 0.1766, 0.3532, 0.5886]], "relaxed_in": "r²SCAN", "starting_structure": "a guess, made by putting other elements into another crystal's structure, and relaxing or resizing it with learned potentials"}, "values": {"sites": {"K1": {"Vzz_1e21_V_per_m2": 0.51, "asymmetry": 0.0, "Vzz_axis": "along c", "isotope": "39K", "quadrupole_coupling_size_MHz": 0.745, "highest_NQR_line_MHz": 0.373}, "K2": {"Vzz_1e21_V_per_m2": 0.39, "asymmetry": 0.0, "Vzz_axis": "along c", "isotope": "39K", "quadrupole_coupling_size_MHz": 0.564, "highest_NQR_line_MHz": 0.282}, "Y": {"Vzz_1e21_V_per_m2": 1.18, "asymmetry": 0.0}, "Te": {"Vzz_1e21_V_per_m2": 2.3, "asymmetry": 0.0}, "O1": {"Vzz_1e21_V_per_m2": -11.8, "asymmetry": 0.65, "isotope": "17O", "quadrupole_coupling_size_MHz": 7.3, "highest_NQR_line_MHz": 2.05}, "O2": {"Vzz_1e21_V_per_m2": 12.3, "asymmetry": 0.04, "isotope": "17O", "quadrupole_coupling_size_MHz": 7.59, "highest_NQR_line_MHz": 2.28}}}, "ground_state": {"method": "r²SCAN", "program": "dft", "energy_above_hull_meV_per_atom": 0, "magnetic_order": "none"}, "run_times": {"this_property": ["r²SCAN single point with electric field gradients (30 atoms, 147 k-points): 14 s on 16 vCPUs (Intel Xeon)."]}}